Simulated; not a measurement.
{"step": "HfHCpCl* → HfCpCl* + H*", "abbreviations": {"Cp": "cyclopentadienyl, C5H5"}, "face": "HfN(100)", "about": "Part of a network of reactions for the thermal atomic layer deposition of HfN on itself. The slab was cut from the crystal at rev-vdW-DF2's lattice (a = 4.529 Å), and is 6.9 Å thick, with its lowest 50% of atoms held and Hf and N outermost. In rev-vdW-DF2 it had the lowest surface energy of 6 endings with the film's own formula, of 6 low-index faces that aren't polar, each in its smallest cell. In rev-vdW-DF2's tests of this slab with Cl, CO and an adatom, a finer k-mesh than the energies' moved an energy of adsorption by up to 0.02 eV (1.1%), a wider cell (where the site was the same) by 0.01 eV (0.6%), and more held layers by 0.07 eV (3.0%), where the percentages are of those energies' mean size. Its low work function can bring the program's warning of density in the vacuum, but 7.5 Å more vacuum moved the energies of NH₃, NH₂ and Br by at most 0.001 eV (0.1% of their binding). Vibrations are taken on a rigid slab, so by the reduced mass the stretch of a bond to one of its N, other than H's, can be a quarter or more too low.", "method": "Plane-wave PAW DFT in our DFT code. rev-vdW-DF2 made the structures and vibrations, from starts that learned potentials proposed, and r²SCAN+rVV10, optB88-vdW and RPBE are single points on those structures. optB88-vdW is close kin to rev-vdW-DF2, so their agreement shows little, and RPBE has no dispersion, so it binds large fragments too weakly. A star marks what is adsorbed. Each fragment is alone in its cell on a clean face, where a film that grows is crowded and rough. Energies are electronic, with no zero-point energy unless they say so. The slab is Hf40N40, with its lowest 40 atoms held, in a cell of 1.03 nm² by 25 Å, with a dipole correction. Its k-mesh is 2×2 shifted for structures and 3×3 for energies, which are extrapolated from a Gaussian smearing of 0.2 eV. Each energy had a search for lower electronic states. rev-vdW-DF2's also tested for a magnet, and the other methods have spin only where it found one. Wavenumbers are with the slab held still, so by the reduced mass the stretch of a bond to one of its atoms is too low, by up to about half where that atom is much the lighter. Reactants and products are each at their lowest found, and apart, from runs that aren't among those timed here. Atoms count as bonded within 1.22 times the sum of their covalent radii plus 0.1 Å, and hollows of different stacking aren't told apart.", "search": "The learned potential PET-MAD began 18 scans and 40 guesses with the bonds half made, and refined the lowest, which it also tried at 24 other places. Another learned potential climbed from 32 copies of the lowest tops. DFT tried 1 of the lowest paths, and a lower one may exist. Moves between sites and conformers are taken to be faster than the step. One calculator jumped between all these structures, which is the likely cause of any warning on its trajectory's energy.", "known_errors": ["Against 15 barriers of small molecules on Ru, Rh, Ir and NiAl, derived from measurements (three are those of functionals that match molecular beams, one of them RPBE), the mean absolute error was 0.41 eV (46% of the mean size) in rev-vdW-DF2, 0.50 (55%) in r²SCAN+rVV10, 0.35 (39%) in optB88-vdW and 0.16 (18%) in RPBE. On average rev-vdW-DF2 put the 7 from the gas 0.56 eV (77%) too low, the 5 splittings on the surface 0.29 eV (31%) too low and the 3 recombinations 0.28 eV (22%) too high. In rev-vdW-DF2, 29 differences between them of over 0.2 eV (0.87 on average) were 58% off, and 86% had the right sign. So rev-vdW-DF2 missed our pass mark (0.2 eV and 25%, with differences under 50% off and 85% right in sign). RPBE met it. Trends between faces are barely tested. No measured case had a halogen, a precursor or a large ligand, or was on Mo or a silicide.", "In all 26 whole reactions that were checked against tabulated enthalpies (of metal halides, carbonyls and RuO₄), all four methods put the way from the gaseous precursor to the film too far uphill, by a mean 1.6 to 1.9 eV a molecule (47% to 57% of the mean size). Their spread doesn't show this error, and how it's shared among the steps is unknown.", "A random 162 steps were searched again on PET-MAD alone, about three times as hard and from another seed. In rev-vdW-DF2 its top was over 0.1 eV lower (about 14% of a typical barrier) in 24, and that much higher in 11. Only 10 of the lower ones were converged saddles that lead to the products, and those were at most 0.5 eV lower.", "As a test of the program alone, VASP made r²SCAN+rVV10 single points on the same structures for 1099 steps of smaller fragments without spin. Its barriers differed from our DFT code's by a mean 0.004 eV (0.6% of their mean size), and by at most 0.03."], "outcome": "The top is a saddle that was converged on DFT's forces, with a negative curvature along its mode. DFT relaxations from its two sides gave the structures before and after it. Those could stop at 0.05 eV/Å, so either may be a shelf and no true minimum.", "top_above_the_reactants_eV": {"rev-vdW-DF2": 1.0, "r²SCAN+rVV10": 0.98, "optB88-vdW": 0.97, "RPBE": 1.0, "range": "0.03 eV, 3% of their mean size (0.03 eV without RPBE)"}, "reaction_energy_eV": {"rev-vdW-DF2": 0.62, "r²SCAN+rVV10": 0.52, "optB88-vdW": 0.56, "RPBE": 0.52, "range": "0.10 eV, 18% of their mean size (0.10 eV without RPBE)", "signs": "agree"}, "rates": {"about": "By transition-state theory, at kT/h over the highest in free energy of the top and the two sides, with no tunnelling, diffusion or count of equivalent paths. Where two fragments meet, a constant is per site, and is to be multiplied by both coverages. The adsorbate's atoms vibrate harmonically on a rigid slab, with imaginary modes and those under 50 cm⁻¹ raised to that, which understates the entropy of what is loosely bound.", "°C": [200, 300, 400], "forward": {"rev-vdW-DF2_zero_point_change_to_the_top_eV": -0.07, "rev-vdW-DF2_prefactor_over_the_top_at_300_°C_per_s": "8.1e+12", "log10_rate_constant_per_s": {"rev-vdW-DF2": [2.9, 4.7, 6.0], "r²SCAN+rVV10": [3.2, 4.9, 6.2], "optB88-vdW": [3.3, 5.1, 6.3], "RPBE": [2.9, 4.7, 6.0], "range": [0.4, 0.4, 0.3], "range_without_RPBE": [0.4, 0.4, 0.3]}}, "backward": {"rev-vdW-DF2_zero_point_change_to_the_top_eV": -0.03, "rev-vdW-DF2_prefactor_over_the_top_at_300_°C_per_s": "6.9e+12", "log10_rate_constant_per_s": {"rev-vdW-DF2": [9.1, 9.7, 10.2], "r²SCAN+rVV10": [8.2, 9.0, 9.6], "optB88-vdW": [8.7, 9.5, 10.0], "RPBE": [7.9, 8.8, 9.4], "range": [1.2, 0.9, 0.8], "range_without_RPBE": [0.9, 0.7, 0.6]}}}, "in_rev-vdW-DF2": {"apart": {"HfHCpCl*": "Hf to 4 Hf and 1 N; C to 1 Hf; Cl to 1 Hf; H to 1 Hf", "HfCpCl*": "Hf to 4 Hf and 1 N; C to 1 Hf; Cl to 1 Hf", "H*": "H to 1 Hf"}, "along_the_path": {"before": {"eV_against_the_top_on_the_structures_mesh": -0.98, "parting_Hf1–H13_Å": 1.94, "bonded": "Hf to 4 Hf and 1 N; C to 1 Hf; Cl to 1 Hf; H to 1 Hf"}, "top": {"eV_against_the_top_on_the_structures_mesh": 0.0, "parting_Hf1–H13_Å": 3.34, "bonded": "Hf to 4 Hf and 1 N; C to 1 Hf; Cl to 1 Hf; H to 1 Hf"}, "after": {"eV_against_the_top_on_the_structures_mesh": -0.09, "parting_Hf1–H13_Å": 3.96, "bonded": "Hf to 4 Hf and 1 N; C to 1 Hf; Cl to 1 Hf; H to 1 Hf"}}, "at_the_top": {"bonds_to_the_slab_Å": {"Hf1–N(s)": [2.13], "Hf1–Hf(s)": [3.11, 3.13, 3.17, 3.18], "C6–Hf(s)": [2.69], "Cl12–Hf(s)": [2.63], "H13–Hf(s)": [1.99]}, "own_bonds_Å": {"Hf1–C2": 2.54, "Hf1–C4": 2.46, "C2–C4": 1.42, "Hf1–C6": 2.4, "C4–C6": 1.45, "Hf1–C8": 2.45, "C6–C8": 1.45, "Hf1–C10": 2.53, "C2–C10": 1.42, "C8–C10": 1.42, "Hf1–Cl12": 2.48}, "bader_charge_e": -0.66, "bader_charges_e": {"Hf1": 1.32, "C2": -0.14, "C4": -0.16, "C6": -0.34, "C8": -0.16, "C10": -0.13, "Cl12": -0.72}, "work_function_eV": {"clean": 2.87, "with_it": 3.29}, "d_band_centre_of_the_bonded_atoms_when_clean_eV": 1.44, "largest_move_of_a_slab_atom_Å": 0.24, "wavenumbers_cm-1": "356i 50 68 78 87 97 113 142 179 252 261 278 309 584 586 708 731 745 780 801 821 864 869 958 981 1035 1050 1090 1222 1235 1309 1349 1397 1408 2936 3123 3134 3146 3154", "structure_Å": "Hf1 0.00 0.00 2.10; C2 0.54 -1.06 4.34; H3 -0.26 -1.39 4.99; C4 1.12 -1.83 3.30; H5 0.92 -2.88 3.08; C6 2.11 -1.01 2.65; H7 2.97 -1.41 2.08; C8 2.11 0.28 3.31; H9 2.77 1.11 3.08; C10 1.15 0.22 4.34; H11 0.87 1.05 5.00; Cl12 -2.17 1.10 2.58; H13 0.61 3.26 1.71; Hf(s) -2.05 1.10 -0.05; Hf(s) -1.03 -2.03 -0.02; Hf(s) 2.07 -0.93 -0.05; Hf(s) 1.03 2.23 0.07; N(s) 0.00 0.10 -0.02"}}, "run_times": ["a search for a fragment's poses with the learned potential PET-MAD (93 atoms): 684 s on 16 vCPUs (Intel Xeon).", "a search for a step's saddles with the learned potential PET-MAD (93 atoms): 901 s on 16 vCPUs (Intel Xeon).", "rev-vdW-DF2 search for a saddle and its ends in our DFT code, with the learned potential PET-MAD choosing the steps (93 atoms): 2,210 s on 16 vCPUs (Intel Xeon).", "rev-vdW-DF2 relaxation of a slab in our DFT code (80 atoms): 41 s on 16 vCPUs (AMD EPYC).", "rev-vdW-DF2 single point on a slab in our DFT code, with a search for lower electronic states, 3 runs (80 to 93 atoms): 50 to 1,311 s each on 16 vCPUs (AMD EPYC, Intel Xeon).", "r²SCAN+rVV10 single point on a slab in our DFT code, with a search for lower electronic states, 2 runs (80 to 93 atoms): 185 to 248 s each on 16 vCPUs (AMD EPYC, Intel Xeon).", "optB88-vdW single point on a slab in our DFT code, with a search for lower electronic states, 2 runs (80 to 93 atoms): 68 to 197 s each on 16 vCPUs (AMD EPYC, Intel Xeon).", "RPBE single point on a slab in our DFT code, with a search for lower electronic states, 2 runs (80 to 93 atoms): 60 to 64 s each on 16 vCPUs (AMD EPYC).", "searches for saddles and their ends with a learned potential, and not DFT (93 atoms): 13 s on one shared H100.", "rev-vdW-DF2 force constants of an adsorbate by finite differences in our DFT code, 3 runs (93 atoms): 426 to 875 s each on 16 vCPUs (AMD EPYC)."]}